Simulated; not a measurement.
{"formula": "MnFeAl12", "space_group": "Amm2", "property": "surface energy and work function", "of": {"face": "(0 1 1)", "terminations": ["Al, with 2 Al at 0.83 Å, 2 Al at 1.70 Å, Al at 2.04 Å and Mn at 2.38 Å beneath it as cut", "Al, with 2 Al at 0.85 Å, 2 Al at 1.72 Å, Al at 2.04 Å and Fe at 2.37 Å beneath it as cut"]}, "method": {"name": "r²SCAN on a slab", "program": "dft", "known_error": "In our r²SCAN tests on four faces of Fe and Ni, work functions were 0.25 to 1.0 eV too low, and Fe's mean surface energy matched measurement; other magnets' are untested."}, "notes": ["The slab was started in the crystal's magnetic order, and no other was tried at the face.", "The surface stress is rough: in our test on one face of a metal, it went from 0.8 to 1.9 N/m with the mesh and the thickness.", "The moments are sizes, for each element's outermost atoms, however deep those lie. Each is within a sphere whose radius is about 0.4 of its atom's shortest bond, so a change in that bond at the face changes the value by that alone.", "The cut isn't flat, but goes round some atoms.", "The cut breaks 37.4 Al–Al (2.54 to 2.97 Å), 2.3 Fe–Al (2.51 Å) and 2.3 Mn–Al (2.50 Å) bonds per nm², for the two new faces together.", "The slab's two sides differ, so its energy and stress are their means, and any pair of numbers is in the order of the terminations.", "The slab is bare and stoichiometric. A learned potential (PET-OMat) chose its cut and starting positions, from which r²SCAN relaxed it, with its middle held. A reconstruction may have been missed, and no other thickness was tried.", "The remaining notes are on the crystal's structure and ground state.", "r²SCAN puts the magnetic metals Cr, Fe and Co too low in energy beside many of their compounds, so one that has been made can seem unstable, most of all where that element is among its competing phases.", "r²SCAN can give a metal moments that are too large, or that the real one lacks, and can choose the wrong order."], "structure": {"cell": {"a": 8.72, "b": 7.449, "c": 6.405}, "sites": [["Mn", "2a", 0, 0, 0], ["Fe", "2b", 0.5, 0, 0.0773], ["Al", "4c", 0.1507, 0, 0.6819], ["Al", "4c", 0.3488, 0, 0.3909], ["Al", "4d", 0, 0.1827, 0.3279], ["Al", "4e", 0.5, 0.1828, 0.7484], ["Al", "8f", 0.2513, 0.1752, 0.0359]], "relaxed_in": "r²SCAN", "starting_structure": "a calculated one from the Materials Project", "slab": {"atoms": 84, "thickness_A": 14.6, "surface_cell": {"a": 8.72, "b": 9.82, "gamma": 90.0}}}, "values": {"mean_surface_energy_J_per_m2": 1.35, "work_function_eV": [4.12, 4.16], "mean_tensile_surface_stress_averaged_over_directions_N_per_m": 1.3, "outer_atoms_move_out_from_slab_middle_A": [{"Al": -0.25}, {"Al": -0.28}], "moment_within_spheres_of_topmost_atoms_μB": [{"Mn": 1.93, "Fe": 0.67}, {"Mn": 1.83, "Fe": 1.28}], "their_moment_within_spheres_in_the_crystal_μB": [{"Mn": 1.01, "Fe": 0.54}, {"Mn": 1.01, "Fe": 0.54}]}, "ground_state": {"method": "r²SCAN", "program": "dft", "energy_above_hull_meV_per_atom": 8, "magnetic_order": "antiferromagnetic"}, "notes_on_the_results": {"notes": ["Another cut of this face gives 1.36 J/m², as the mean of its two sides."]}, "run_times": {"this_property": ["The learned potential PET-OMat, first guess at the structure, which DFT may not use (28 atoms): 7 s on 4 vCPUs (AMD EPYC).", "The learned potential PET-OMat, screening and relaxations of candidate slabs, 4 runs: from 46 s (at most 96 atoms, 1 face) to 3.1 min (at most 200 atoms, 4 faces) on 16 vCPUs (AMD EPYC), summing to 7.5 min.", "r²SCAN relaxation in a fixed cell, 5 runs (spin-polarised, cell with vacuum, 5 steps): from 84 s (56 atoms, 30 k-points) to 3.0 min (84 atoms, 20 k-points) on 16 vCPUs (AMD EPYC), summing to 11 min.", "r²SCAN single point, 8 runs (spin-polarised): from 60 s (28 atoms, 576 k-points) to 8.0 min (84 atoms, 42 k-points, cell with vacuum) on 16 vCPUs (AMD EPYC), summing to 22 min.", "Together these used 11 vCPU-hours.", "These runs were for 5 cuts of its faces together."]}}